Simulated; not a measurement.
{"material": "monolayer GeS on Pd(111)", "family": "contacts to monolayer semiconductors", "design": {"channel": "GeS", "contact": "Pd", "face": null}, "system": "monolayer GeS on Pd(111)", "channel": "GeS", "contact": "Pd", "contact_structure": "fcc", "contact_face": "(111)", "method": "One unstrained sheet on a slab of the contact, relaxed in r²SCAN+rVV10 by our DFT code, with 0.1 eV of Gaussian smearing, from a structure that the learned potential PET-MAD had chosen and relaxed. The free sheet's HSE06 band edges, with spin–orbit shifts from r²SCAN in VASP, are placed by the electrostatic potential at the sheet's innermost atoms. The values are the cells' weighted mean.", "check_against_measurements": {"summary": "Against published spectra of 18 monolayers on clean conductors (such as those of Bruix et al.), hole barriers were 0.20 eV off (root mean square, and 0.64 at worst), and the change from one channel to another 0.13 eV off, while three monolayer transistors' electron barriers (Xing et al. and Liu et al.) were 0.16 to 0.63 eV under the calculated ones. The change from one contact to another is much less sure: in those spectra it was 0.23 eV off, no better than predicting no change (0.20), and in devices, mostly of thicker flakes that were calculated as one sheet, it was 0.34 eV off against 0.42, a gain that rests on one laboratory's series, with only 5 of 14 large calculated changes measured at half their size or more. One more measured contact gave no result, as its relaxation didn't settle. A later comparison, with one spectrum each of MoSSe, WSSe, PtTe₂, phosphorene, arsenene and PbI₂ (such as that of Sakano et al.), was worse: their hole barriers were 0.38 eV off (0.73 for phosphorene), and a change of channel 0.41 eV, against 0.73 for predicting none. Beyond those, only the dichalcogenides of Mo and W, PtSe₂, InSe and GaSe were compared. The other properties, the metallic compounds and most of the other contacts weren't.", "properties": {"electron barrier": {"bar": "missed, with an error of 0.23 eV in a change of contact in spectra, against 0.20 for predicting no change, though it met the bar in devices and, over all the spectra, for a change of channel", "least_change_taken_as_resolved": "0.45 eV"}, "hole barrier": {"bar": "missed, with an error of 0.23 eV in a change of contact in spectra, against 0.20 for predicting no change, though it met the bar in devices and, over all the spectra, for a change of channel", "least_change_taken_as_resolved": "0.45 eV"}}, "failed": {"a barrier's change between two contacts, against spectra": "an error in a change of 0.23 eV, against a bar of 0.40 and 0.20 for predicting no change, though it beat that against devices"}}, "limits": "This is an ideal, clean and static contact to an undoped sheet, unlike a metal that is evaporated straight onto one. The free sheet's edges are moved rigidly, which leaves out the contact's screening of the gap and the mixing of their states. Barriers read from transistors can be far lower. Only pure Fe, Co and Ni have spin, and no charge density wave is looked for. The sheet can shift one thin slab's work function by up to about 0.3 eV.", "caution": "Some of these results are doubtful; see the notes after them.", "definitions": "The electron barrier is the sheet's conduction edge less the Fermi level, and the hole barrier the Fermi level less its valence edge. The spacing is between the two facing planes of atoms. The work of separation parts the two without letting either relax.", "free_sheet": {"structure": "puckered", "lattice_A": [3.532, 4.607], "ionisation_energy_eV": 5.555, "electron_affinity_eV": 3.155}, "values": {"electron_barrier_eV": 1.035, "hole_barrier_eV": 1.365, "work_function_of_slab_underside_eV": 5.333, "vacuum_level_change_on_adding_sheet_eV": -1.005, "rigid_work_of_separation_J_per_m2": 1.933, "spacing_between_outer_planes_A": 2.026}, "cells": [{"contact_thickness": "4 planes", "contact_strains": [0.0276, -0.0329], "area_A2": 65.09, "weight": 0.5, "values": {"electron_barrier_eV": 1.025, "hole_barrier_eV": 1.374, "work_function_of_slab_underside_eV": 5.337, "vacuum_level_change_on_adding_sheet_eV": -1.018, "rigid_work_of_separation_J_per_m2": 1.92, "spacing_between_outer_planes_A": 2.018}, "largest_force_eV_per_A": 0.019, "structure_from_learned_potential": {"cell_A": [[0.0, 4.607, 0.0], [-14.13, 0.0, 0.0], [0.0, 0.0, 25.665]], "symbols": ["Ge", "Ge", "S", "S", "Ge", "Ge", "S", "S", "Ge", "Ge", "S", "S", "Ge", "Ge", "S", "S", "Pd", "Pd", "Pd", "Pd", "Pd", "Pd", "Pd", "Pd", "Pd", "Pd", "Pd", "Pd", "Pd", "Pd", "Pd", "Pd", "Pd", "Pd", "Pd", "Pd", "Pd", "Pd", "Pd", "Pd", "Pd", "Pd", "Pd", "Pd", "Pd", "Pd", "Pd", "Pd", "Pd", "Pd", "Pd", "Pd", "Pd", "Pd", "Pd", "Pd"], "positions_A": [[-15.88, 1.634, 15.997], [-14.124, 3.985, 18.665], [-15.883, 2.41, 18.319], [-14.123, 4.682, 16.307], [-12.361, 1.637, 15.996], [-10.571, 3.977, 18.586], [-12.36, 2.412, 18.32], [-10.641, 4.678, 16.252], [-8.75, 1.641, 15.768], [-7.06, 3.932, 18.63], [-8.836, 2.402, 18.153], [-7.059, 4.603, 16.338], [-5.367, 1.643, 15.767], [-3.547, 3.974, 18.585], [-5.279, 2.401, 18.151], [-3.477, 4.679, 16.251], [-1.407, 2.43, 13.803], [0.001, 0.099, 13.862], [-4.216, 2.432, 13.806], [-2.842, 0.101, 13.871], [-7.064, 2.425, 13.972], [-5.659, 0.098, 13.787], [-9.912, 2.43, 13.81], [-8.472, 0.096, 13.784], [-12.724, 2.43, 13.801], [-11.287, 0.099, 13.871], [0.0, 3.071, 11.547], [-12.717, 0.768, 11.547], [-2.826, 3.071, 11.547], [-1.413, 0.768, 11.547], [-5.652, 3.071, 11.547], [-4.239, 0.768, 11.547], [-8.478, 3.071, 11.547], [-7.065, 0.768, 11.547], [-11.304, 3.071, 11.547], [-9.891, 0.768, 11.547], [-12.717, 3.839, 9.28], [-11.304, 1.536, 9.28], [-1.413, 3.839, 9.28], [0.0, 1.536, 9.28], [-4.239, 3.839, 9.28], [-2.826, 1.536, 9.28], [-7.065, 3.839, 9.28], [-5.652, 1.536, 9.28], [-9.891, 3.839, 9.28], [-8.478, 1.536, 9.28], [-11.304, 0.0, 7.0], [-9.891, 2.303, 7.0], [0.0, 0.0, 7.0], [-12.717, 2.303, 7.0], [-2.826, 0.0, 7.0], [-1.413, 2.303, 7.0], [-5.652, 0.0, 7.0], [-4.239, 2.303, 7.0], [-8.478, 0.0, 7.0], [-7.065, 2.303, 7.0]]}, "structure_after_dft": {"cell_A": [[0.0, 4.607, 0.0], [-14.13, 0.0, 0.0], [0.0, 0.0, 25.665]], "symbols": ["Ge", "Ge", "S", "S", "Ge", "Ge", "S", "S", "Ge", "Ge", "S", "S", "Ge", "Ge", "S", "S", "Pd", "Pd", "Pd", "Pd", "Pd", "Pd", "Pd", "Pd", "Pd", "Pd", "Pd", "Pd", "Pd", "Pd", "Pd", "Pd", "Pd", "Pd", "Pd", "Pd", "Pd", "Pd", "Pd", "Pd", "Pd", "Pd", "Pd", "Pd", "Pd", "Pd", "Pd", "Pd", "Pd", "Pd", "Pd", "Pd", "Pd", "Pd", "Pd", "Pd"], "positions_A": [[-15.912, 1.555, 15.953], [-14.132, 3.908, 18.641], [-15.889, 2.353, 18.261], [-14.132, 4.641, 16.296], [-12.351, 1.555, 15.954], [-10.574, 3.899, 18.603], [-12.374, 2.353, 18.261], [-10.628, 4.645, 16.286], [-8.717, 1.561, 15.741], [-7.066, 3.823, 18.743], [-8.859, 2.344, 18.126], [-7.066, 4.607, 16.501], [-5.415, 1.561, 15.741], [-3.558, 3.899, 18.604], [-5.274, 2.344, 18.127], [-3.504, 4.644, 16.287], [-1.403, 2.43, 13.803], [-0.0, 0.098, 13.828], [-4.219, 2.428, 13.818], [-2.84, 0.092, 13.874], [-7.066, 2.416, 13.978], [-5.653, 0.095, 13.75], [-9.912, 2.429, 13.818], [-8.478, 0.095, 13.75], [-12.728, 2.431, 13.803], [-11.291, 0.092, 13.874], [0.0, 3.071, 11.532], [-12.717, 0.768, 11.532], [-2.826, 3.071, 11.532], [-1.413, 0.768, 11.532], [-5.652, 3.071, 11.532], [-4.239, 0.768, 11.532], [-8.478, 3.071, 11.532], [-7.065, 0.768, 11.532], [-11.304, 3.071, 11.532], [-9.891, 0.768, 11.532], [-12.717, 3.839, 9.279], [-11.304, 1.536, 9.279], [-1.413, 3.839, 9.279], [0.0, 1.536, 9.279], [-4.239, 3.839, 9.279], [-2.826, 1.536, 9.279], [-7.065, 3.839, 9.279], [-5.652, 1.536, 9.279], [-9.891, 3.839, 9.279], [-8.478, 1.536, 9.279], [-11.304, 0.0, 7.008], [-9.891, 2.303, 7.008], [0.0, 0.0, 7.008], [-12.717, 2.303, 7.008], [-2.826, 0.0, 7.008], [-1.413, 2.303, 7.008], [-5.652, 0.0, 7.008], [-4.239, 2.303, 7.008], [-8.478, 0.0, 7.008], [-7.065, 2.303, 7.008]]}}, {"contact_thickness": "5 planes", "contact_strains": [0.0276, -0.0329], "area_A2": 65.09, "weight": 0.5, "values": {"electron_barrier_eV": 1.044, "hole_barrier_eV": 1.355, "work_function_of_slab_underside_eV": 5.329, "vacuum_level_change_on_adding_sheet_eV": -0.992, "rigid_work_of_separation_J_per_m2": 1.946, "spacing_between_outer_planes_A": 2.034}, "largest_force_eV_per_A": 0.01, "structure_from_learned_potential": {"cell_A": [[0.0, 4.607, 0.0], [-14.13, 0.0, 0.0], [0.0, 0.0, 27.931]], "symbols": ["Ge", "Ge", "S", "S", "Ge", "Ge", "S", "S", "Ge", "Ge", "S", "S", "Ge", "Ge", "S", "S", "Pd", "Pd", "Pd", "Pd", "Pd", "Pd", "Pd", "Pd", "Pd", "Pd", "Pd", "Pd", "Pd", "Pd", "Pd", "Pd", "Pd", "Pd", "Pd", "Pd", "Pd", "Pd", "Pd", "Pd", "Pd", "Pd", "Pd", "Pd", "Pd", "Pd", "Pd", "Pd", "Pd", "Pd", "Pd", "Pd", "Pd", "Pd", "Pd", "Pd", "Pd", "Pd", "Pd", "Pd", "Pd", "Pd", "Pd", "Pd", "Pd", "Pd"], "positions_A": [[-15.88, 1.635, 18.262], [-14.123, 3.985, 20.931], [-15.883, 2.411, 20.584], [-14.123, 4.683, 18.573], [-12.361, 1.638, 18.261], [-10.571, 3.978, 20.852], [-12.36, 2.412, 20.586], [-10.642, 4.679, 18.518], [-8.75, 1.642, 18.034], [-7.06, 3.933, 20.896], [-8.836, 2.403, 20.418], [-7.059, 4.604, 18.604], [-5.367, 1.643, 18.033], [-3.547, 3.975, 20.851], [-5.278, 2.402, 20.416], [-3.476, 4.68, 18.517], [-1.406, 2.432, 16.068], [0.001, 0.101, 16.128], [-4.216, 2.434, 16.072], [-2.842, 0.103, 16.137], [-7.064, 2.427, 16.239], [-5.659, 0.099, 16.053], [-9.912, 2.432, 16.076], [-8.471, 0.098, 16.05], [-12.723, 2.431, 16.067], [-11.287, 0.1, 16.137], [0.0, 3.071, 13.811], [-12.717, 0.768, 13.811], [-2.826, 3.071, 13.811], [-1.413, 0.768, 13.811], [-5.652, 3.071, 13.811], [-4.239, 0.768, 13.811], [-8.478, 3.071, 13.811], [-7.065, 0.768, 13.811], [-11.304, 3.071, 13.811], [-9.891, 0.768, 13.811], [-12.717, 3.839, 11.539], [-11.304, 1.536, 11.539], [-1.413, 3.839, 11.539], [0.0, 1.536, 11.539], [-4.239, 3.839, 11.539], [-2.826, 1.536, 11.539], [-7.065, 3.839, 11.539], [-5.652, 1.536, 11.539], [-9.891, 3.839, 11.539], [-8.478, 1.536, 11.539], [-11.304, 0.0, 9.28], [-9.891, 2.303, 9.28], [0.0, 0.0, 9.28], [-12.717, 2.303, 9.28], [-2.826, 0.0, 9.28], [-1.413, 2.303, 9.28], [-5.652, 0.0, 9.28], [-4.239, 2.303, 9.28], [-8.478, 0.0, 9.28], [-7.065, 2.303, 9.28], [-9.891, 0.768, 7.0], [-8.478, 3.071, 7.0], [-12.717, 0.768, 7.0], [-11.304, 3.071, 7.0], [-1.413, 0.768, 7.0], [0.0, 3.071, 7.0], [-4.239, 0.768, 7.0], [-2.826, 3.071, 7.0], [-7.065, 0.768, 7.0], [-5.652, 3.071, 7.0]]}, "structure_after_dft": {"cell_A": [[0.0, 4.607, 0.0], [-14.13, 0.0, 0.0], [0.0, 0.0, 27.931]], "symbols": ["Ge", "Ge", "S", "S", "Ge", "Ge", "S", "S", "Ge", "Ge", "S", "S", "Ge", "Ge", "S", "S", "Pd", "Pd", "Pd", "Pd", "Pd", "Pd", "Pd", "Pd", "Pd", "Pd", "Pd", "Pd", "Pd", "Pd", "Pd", "Pd", "Pd", "Pd", "Pd", "Pd", "Pd", "Pd", "Pd", "Pd", "Pd", "Pd", "Pd", "Pd", "Pd", "Pd", "Pd", "Pd", "Pd", "Pd", "Pd", "Pd", "Pd", "Pd", "Pd", "Pd", "Pd", "Pd", "Pd", "Pd", "Pd", "Pd", "Pd", "Pd", "Pd", "Pd"], "positions_A": [[-15.907, 1.58, 18.23], [-14.131, 3.927, 20.905], [-15.887, 2.368, 20.541], [-14.131, 4.655, 18.554], [-12.354, 1.581, 18.231], [-10.574, 3.918, 20.864], [-12.375, 2.368, 20.542], [-10.636, 4.659, 18.54], [-8.715, 1.578, 18.009], [-7.066, 3.839, 21.007], [-8.86, 2.358, 20.405], [-7.065, 4.616, 18.759], [-5.416, 1.578, 18.009], [-3.557, 3.918, 20.864], [-5.272, 2.359, 20.405], [-3.496, 4.659, 18.541], [-1.41, 2.412, 16.057], [-0.0, 0.079, 16.089], [-4.228, 2.414, 16.069], [-2.85, 0.077, 16.13], [-7.065, 2.403, 16.22], [-5.657, 0.085, 16.02], [-9.902, 2.414, 16.069], [-8.474, 0.085, 16.021], [-12.72, 2.412, 16.057], [-11.281, 0.077, 16.129], [0.0, 3.071, 13.791], [-12.717, 0.768, 13.791], [-2.826, 3.071, 13.791], [-1.413, 0.768, 13.791], [-5.652, 3.071, 13.791], [-4.239, 0.768, 13.791], [-8.478, 3.071, 13.791], [-7.065, 0.768, 13.791], [-11.304, 3.071, 13.791], [-9.891, 0.768, 13.791], [-12.717, 3.839, 11.535], [-11.304, 1.536, 11.535], [-1.413, 3.839, 11.535], [0.0, 1.536, 11.535], [-4.239, 3.839, 11.535], [-2.826, 1.536, 11.535], [-7.065, 3.839, 11.535], [-5.652, 1.536, 11.535], [-9.891, 3.839, 11.535], [-8.478, 1.536, 11.535], [-11.304, 0.0, 9.283], [-9.891, 2.303, 9.283], [0.0, 0.0, 9.283], [-12.717, 2.303, 9.283], [-2.826, 0.0, 9.283], [-1.413, 2.303, 9.283], [-5.652, 0.0, 9.283], [-4.239, 2.303, 9.283], [-8.478, 0.0, 9.283], [-7.065, 2.303, 9.283], [-9.891, 0.768, 7.018], [-8.478, 3.071, 7.018], [-12.717, 0.768, 7.018], [-11.304, 3.071, 7.018], [-1.413, 0.768, 7.018], [0.0, 3.071, 7.018], [-4.239, 0.768, 7.018], [-2.826, 3.071, 7.018], [-7.065, 0.768, 7.018], [-5.652, 3.071, 7.018]]}}], "notes_on_the_results": {"notes": ["the sheet is chemically bound, by over 1 J/m², so mixed states may lie in its gap, and the barriers only say where the free sheet's edges would lie"]}, "run_times": ["starting structure from the learned potential PET-MAD, 2 runs (56 to 66 atoms): 36 to 58 s each on 16 vCPUs (AMD EPYC).", "r²SCAN+rVV10 relaxation in our DFT code, 2 runs (56 to 66 atoms): 277 to 368 s each on 16 vCPUs (AMD EPYC).", "r²SCAN+rVV10 single point in our DFT code, 2 runs (56 to 66 atoms): 147 to 216 s each on 16 vCPUs (AMD EPYC).", "r²SCAN+rVV10 single points on the whole and its two parts in our DFT code, 2 runs (56 to 66 atoms): 124 to 189 s each on 16 vCPUs (AMD EPYC, Intel Xeon)."]}